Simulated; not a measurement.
{"formula": "Mg2Pd8Sn", "space_group": "C2/m", "property": "relaxed structure and formation energy", "method": {"name": "r²SCAN", "program": "dft", "known_error": "On alloys and other crystals with few anions or none in our tests, it missed measured formation enthalpies by 0.05 eV per atom and volumes by 1.5% on average. Its competing phases and elements may have used any of our builds. Put on one zero, their energies agreed within 0.13 meV per atom in nine of ten, but about one magnetic run in fifty ended in another state."}, "notes": ["A learned potential took the relaxation's first steps, and DFT finished it. No distortion of lower symmetry was looked for, except any that an order of spins or orbitals brings, so the crystal may be unstable against one.", "The values with spin–orbit coupling rest on a further run, with no atom moved. All the others leave it out.", "The hull is built from a list of measured and predicted phases of these elements, in the same method. Most of those were relaxed by a learned potential and then loosely by DFT, which in a few left the potential's cell as it was.", "In our tests the cohesive energies of 22 transition metals missed by 0.4 eV per atom on average, and a compound carries its elements' errors in proportion.", "The states at the Fermi level are averaged over about 0.1 eV.", "A label such as Pd1 counts that element's sites, in the structure's order.", "The formation energy is relative to hcp Mg, fcc Pd (ferromagnetic in r²SCAN, unlike the real metal; the moments lower that metal by about 10 meV per Pd atom) and grey Sn.", "Our list of phases has no other structure of this formula, so none was compared.", "r²SCAN puts grey tin, the reference for Sn, about 0.1 eV per atom too far below white tin, the metal (against the real difference in Mehl et al., arXiv:2010.07168). So a metal's formation energy can be about 0.1 eV too high for each Sn atom, as our fit to measured intermetallics also finds, with a wide scatter. That changes its energy above the hull only where elemental Sn is a competing phase."], "structure": {"cell": {"a": 14.115, "b": 4.081, "c": 6.163, "beta": 105.18}, "sites": [["Mg", "4i", 0.2788, 0, 0.3472], ["Pd", "4i", 0.095, 0, 0.458], ["Pd", "4i", 0.1785, 0, 0.9144], ["Pd", "4i", 0.3545, 0, 0.8038], ["Pd", "4i", 0.4587, 0, 0.2716], ["Sn", "2a", 0, 0, 0]], "relaxed_in": "r²SCAN", "before_relaxation": {"source": "a calculated one from the Alexandria database", "space_group": "C2/m", "cell": {"a": 14.23, "b": 4.119, "c": 6.232, "beta": 105.32}, "sites": [["Mg", "4i", 0.279, 0, 0.3473], ["Pd", "4i", 0.095, 0, 0.4585], ["Pd", "4i", 0.1788, 0, 0.9147], ["Pd", "4i", 0.3546, 0, 0.8036], ["Pd", "4i", 0.4588, 0, 0.272], ["Sn", "2a", 0, 0, 0]]}}, "values": {"formation_energy_eV_per_atom": -0.494, "energy_above_hull_meV_per_atom": 21, "cohesive_energy_eV_per_atom": 4.08, "band_gap_eV": 0.0, "states_at_fermi_level_per_eV_per_atom": 0.33, "unenhanced_sommerfeld_coefficient_mJ_per_K2_per_mol_of_atoms": 0.78, "density_g_per_cm3": 9.87, "volume_Å3_per_atom": 15.58, "magnetic_order": "none", "formation_energy_with_spin_orbit_eV_per_atom": -0.49, "band_gap_with_spin_orbit_eV": 0.0, "states_at_fermi_level_with_spin_orbit_per_eV_per_atom": 0.34, "dimensions_of_bonding": 3, "is_polar": false, "nearest_neighbours_Å": {"Mg–Pd": 2.67, "Pd–Sn": 2.71, "Pd–Pd": 2.74}, "neighbours": {"Mg": "10 Pd at 2.67 to 2.85 Å and 2 Mg at 3.03 Å [cuboctahedron]", "Pd1": "8 Pd at 2.75 to 2.86 Å, 3 Mg (2 at 2.77 and 1 at 2.85 Å) and 1 Sn at 2.79 Å [cuboctahedron]", "Pd2": "3 Mg (1 at 2.67 and 2 at 2.76 Å), 1 Sn at 2.71 Å and 8 Pd at 2.74 to 2.87 Å [cuboctahedron]", "Pd3": "3 Mg (1 at 2.74 and 2 at 2.77 Å), 7 Pd at 2.74 to 2.87 Å and 2 Sn at 2.92 Å [cuboctahedron]", "Pd4": "1 Mg at 2.70 Å, 9 Pd at 2.75 to 2.87 Å and 2 Sn at 2.80 Å [cuboctahedron]", "Sn": "12 Pd at 2.71 to 2.92 Å [cuboctahedron]"}, "shortest_distances_of_other_pairs_Å": {"Mg–Sn": 3.96}, "lowest_mixture_of_other_formulas": [{"formula": "MgPd3", "space_group": "I4/mmm", "share_of_atoms": 0.545, "formation_energy_eV_per_atom": -0.471, "structure_is_from": "the Materials Project"}, {"formula": "Pd3Sn", "space_group": "Pm-3m", "share_of_atoms": 0.273, "formation_energy_eV_per_atom": -0.5, "structure_is_from": "the Materials Project"}, {"formula": "Mg2Pd5Sn", "space_group": "Pbam", "share_of_atoms": 0.182, "formation_energy_eV_per_atom": -0.673, "structure_is_from": "Alexandria"}], "energy_above_that_mixture_meV_per_atom": 21}, "notes_on_the_results": {"notes": ["The relaxed crystal is itself among the listed phases, one from Alexandria.", "No lower state came from starting with parallel spins."]}, "run_times": {"relaxation_and_ground_state": ["The learned potential PET-MAD, first guess at the structure, which DFT may not use (11 atoms): 13 s on 4 vCPUs (Intel Xeon).", "r²SCAN single point, 2 runs (11 atoms): 13 s (200 k-points, light settings) and 15 s (72 k-points, spin-polarised) on 4 vCPUs (AMD EPYC).", "r²SCAN single point, 3 runs (11 atoms): from 8 s (200 k-points, spin-polarised, light settings) to 14 s (576 k-points) on 16 vCPUs (AMD EPYC), summing to 31 s.", "r²SCAN relaxation, 2 runs (11 atoms): 14 s (243 k-points, 5 steps) and 22 s (576 k-points, 4 steps) on 16 vCPUs (AMD EPYC).", "r²SCAN single point with band energies (11 atoms, 280 k-points, bands at 348 k-points): 17 s on 16 vCPUs (AMD EPYC).", "r²SCAN single point with density of states (11 atoms, 135 k-points, 1,080-point k-mesh for the density of states): 10 s on 16 vCPUs (AMD EPYC).", "r²SCAN+SOC single point with density of states (11 atoms, 135 k-points, 1,080-point k-mesh for the density of states): 49 s on 16 vCPUs (AMD EPYC).", "Together these used 41 vCPU-minutes."]}}